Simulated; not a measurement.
{"material": "amorphous Pr₀.₇Ba₀.₃O₀.₈₂N₀.₃₅ on GaN", "family": "amorphous insulators on GaN and silicon carbide", "design": {"channel": "GaN", "host": "Pr", "guest": "Ba", "share": 0.3, "nitrogen": 0.3}, "what": "one periodic stack of amorphous Pr₀.₇Ba₀.₃O₀.₈₂N₀.₃₅ and GaN(0001), with two interfaces", "formula": "Ba14Ga120Pr33H18N139O44", "method": "Quenched from the melt with the learned potential PET-MAD, and partly relaxed in r²SCAN (our DFT code) with the channel's inner planes held. The barriers use this stack's line-up, HSE06 edges for the channel, and dielectric-dependent PBE0 edges for the vibrating glass. The channel is two mirrored halves, whose backs are capped with hydrogen and face each other across a gap.", "check_against_measurements": {"summary": "Barriers for holes were compared with 18 photoemission values from three groups, mostly of simple oxides on GaN. A change of insulator within one group's values was 0.63 eV off, against 1.03 eV for predicting no change, but among the metal oxides alone it was hardly better than predicting no change. Barriers for electrons failed the same check (1.6 eV off, no better than no change), and oxynitrides, the interface's own dipole and the other properties are unchecked.", "properties": {"barrier for holes": {"bar": "missed, with an error in a change of 0.63 eV, where 0.5 was allowed and predicting no change gives 1.03", "least_change_taken_as_resolved": "0.65 eV"}}, "failed": {"barrier for electrons": "an error in a change of 1.63 eV, against a bar of 0.50 and 1.60 for predicting no change"}}, "known_limit": "Against 12 measured cases on GaN and SiC, ten of this method's conduction edges were within about 0.8 eV, as often high as low. MgO's was about 3 eV too low, and that of an oxide of Al and Ti 1.5 eV too high. So a change in the barrier for electrons between insulators was no better than predicting none. Where our DFT code holds a lanthanide's 4f shell in the core, it uses pslibrary's PAW files with an added f projector. That projector was set by agreement with VASP, so a repeat in VASP isn't wholly independent.", "caveats": ["The learned potential treated Pr as La. DFT has Pr with its 4f shell in the core, so the edges leave out any 4f levels.", "By our own rule, a cell is partly crystallised if its cations' strongest Bragg peak is over half a perfect crystal's. Glassy ones have 0.15 to 0.4 of it, and some lie between.", "The hybrid's gaps of these glasses can miss those of real films by about 2 eV either way. Silica's is 9.9 eV against a measured 8.9 (Afanas'ev and Stesmans, 2000), and MgO's barriers on GaN are 2.3 eV for holes and 0.1 for electrons, against a measured 1.2 and 2.8 (Supardan and colleagues, 2019)."], "quench_ps": 13.8, "partly_crystallised": false, "strongest_bragg_peak_of_the_cations": 0.377, "barriers_ev": {"electrons": 0.324, "holes": -0.98}, "r2scan_gap_at_one_k_point_ev": 0.479, "largest_force_left_ev_angstrom": 0.119, "structure_from_learned_potential": {"lattice_angstrom": [[9.567, 5.524, 0.0], [-9.567, 5.524, 0.0], [0.0, 0.0, 53.191]], "sites_fractional": [["Ga", 0.9874, 0.4884, 0.5292], ["Ga", 0.1603, 0.833, 0.5276], ["Ga", 0.0021, 0.0009, 0.5204], ["Ga", 0.175, 0.3364, 0.5265], ["Ga", 0.3315, 0.6794, 0.5298], ["Ga", 0.3518, 0.171, 0.5276], ["Ga", 0.5016, 0.502, 0.5283], ["Ga", 0.6688, 0.8347, 0.5307], ["Ga", 0.5021, 0.9987, 0.5199], ["Ga", 0.6371, 0.3137, 0.5274], ["Ga", 0.8308, 0.6645, 0.5307], ["Ga", 0.8318, 0.1661, 0.5296], ["N", 0.1553, 0.6621, 0.5168], ["N", 0.3309, 0.995, 0.5145], ["N", 0.1756, 0.1648, 0.5158], ["N", 0.3366, 0.5113, 0.5166], ["N", 0.5048, 0.8328, 0.5147], ["N", 0.4945, 0.3406, 0.5124], ["N", 0.6694, 0.6704, 0.5171], ["N", 0.8332, 0.0009, 0.5163], ["N", 0.6696, 0.1673, 0.5146], ["N", 0.8185, 0.4888, 0.518], ["N", 0.9944, 0.8294, 0.5151], ["N", 0.0007, 0.329, 0.5164], ["Ga", 0.1653, 0.6653, 0.4794], ["Ga", 0.3311, 0.9993, 0.4775], ["Ga", 0.17, 0.1685, 0.478], ["Ga", 0.3353, 0.5026, 0.4794], ["Ga", 0.5005, 0.8304, 0.478], ["Ga", 0.5, 0.3353, 0.4772], ["Ga", 0.6673, 0.6669, 0.4798], ["Ga", 0.8304, 0.9997, 0.4785], ["Ga", 0.6694, 0.1692, 0.4776], ["Ga", 0.8313, 0.4989, 0.4799], ["Ga", 0.9986, 0.8302, 0.478], ["Ga", 0.0, 0.3332, 0.4792], ["N", 0.0, 0.5, 0.4666], ["N", 0.1667, 0.8333, 0.4666], ["N", 0.0, 0.0, 0.4666], ["N", 0.1667, 0.3333, 0.4666], ["N", 0.3333, 0.6667, 0.4666], ["N", 0.3333, 0.1667, 0.4666], ["N", 0.5, 0.5, 0.4666], ["N", 0.6667, 0.8333, 0.4666], ["N", 0.5, 0.0, 0.4666], ["N", 0.6667, 0.3333, 0.4666], ["N", 0.8333, 0.6667, 0.4666], ["N", 0.8333, 0.1667, 0.4666], ["Ga", 0.0, 0.5, 0.4298], ["Ga", 0.1667, 0.8333, 0.4298], ["Ga", 0.0, 0.0, 0.4298], ["Ga", 0.1667, 0.3333, 0.4298], ["Ga", 0.3333, 0.6667, 0.4298], ["Ga", 0.3333, 0.1667, 0.4298], ["Ga", 0.5, 0.5, 0.4298], ["Ga", 0.6667, 0.8333, 0.4298], ["Ga", 0.5, 0.0, 0.4298], ["Ga", 0.6667, 0.3333, 0.4298], ["Ga", 0.8333, 0.6667, 0.4298], ["Ga", 0.8333, 0.1667, 0.4298], ["N", 0.1667, 0.6667, 0.4178], ["N", 0.3333, 1.0, 0.4178], ["N", 0.1667, 0.1667, 0.4178], ["N", 0.3333, 0.5, 0.4178], ["N", 0.5, 0.8333, 0.4178], ["N", 0.5, 0.3333, 0.4178], ["N", 0.6667, 0.6667, 0.4178], ["N", 0.8333, 1.0, 0.4178], ["N", 0.6667, 0.1667, 0.4178], ["N", 0.8333, 0.5, 0.4178], ["N", 0.0, 0.8333, 0.4178], ["N", 1.0, 0.3333, 0.4178], ["Ga", 0.1667, 0.6667, 0.381], ["Ga", 0.3333, 1.0, 0.381], ["Ga", 0.1667, 0.1667, 0.381], ["Ga", 0.3333, 0.5, 0.381], ["Ga", 0.5, 0.8333, 0.381], ["Ga", 0.5, 0.3333, 0.381], ["Ga", 0.6667, 0.6667, 0.381], ["Ga", 0.8333, 1.0, 0.381], ["Ga", 0.6667, 0.1667, 0.381], ["Ga", 0.8333, 0.5, 0.381], ["Ga", 0.0, 0.8333, 0.381], ["Ga", 1.0, 0.3333, 0.381], ["N", 0.0, 0.5, 0.369], ["N", 0.1667, 0.8333, 0.369], ["N", 0.0, 0.0, 0.369], ["N", 0.1667, 0.3333, 0.369], ["N", 0.3333, 0.6667, 0.369], ["N", 0.3333, 0.1667, 0.369], ["N", 0.5, 0.5, 0.369], ["N", 0.6667, 0.8333, 0.369], ["N", 0.5, 0.0, 0.369], ["N", 0.6667, 0.3333, 0.369], ["N", 0.8333, 0.6667, 0.369], ["N", 0.8333, 0.1667, 0.369], ["Ga", 0.0, 0.5, 0.3322], ["Ga", 0.1667, 0.8333, 0.3322], ["Ga", 0.0, 0.0, 0.3322], ["Ga", 0.1667, 0.3333, 0.3322], ["Ga", 0.3333, 0.6667, 0.3322], ["Ga", 0.3333, 0.1667, 0.3322], ["Ga", 0.5, 0.5, 0.3322], ["Ga", 0.6667, 0.8333, 0.3322], ["Ga", 0.5, 0.0, 0.3322], ["Ga", 0.6667, 0.3333, 0.3322], ["Ga", 0.8333, 0.6667, 0.3322], ["Ga", 0.8333, 0.1667, 0.3322], ["N", 0.1667, 0.6667, 0.3201], ["N", 0.3333, 1.0, 0.3201], ["N", 0.1667, 0.1667, 0.3201], ["N", 0.3333, 0.5, 0.3201], ["N", 0.5, 0.8333, 0.3201], ["N", 0.5, 0.3333, 0.3201], ["N", 0.6667, 0.6667, 0.3201], ["N", 0.8333, 1.0, 0.3201], ["N", 0.6667, 0.1667, 0.3201], ["N", 0.8333, 0.5, 0.3201], ["N", 0.0, 0.8333, 0.3201], ["N", 1.0, 0.3333, 0.3201], ["H", 0.3333, 1.0, 0.301], ["H", 0.1667, 0.1667, 0.301], ["H", 0.3333, 0.5, 0.301], ["H", 0.5, 0.8333, 0.301], ["H", 0.6667, 0.6667, 0.301], ["H", 0.6667, 0.1667, 0.301], ["H", 0.8333, 0.5, 0.301], ["H", 0.0, 0.8333, 0.301], ["H", 1.0, 0.3333, 0.301], ["Ga", 0.9971, 0.4923, 0.0072], ["Ga", 0.1873, 0.8339, 0.0014], ["Ga", 0.0038, 0.0012, 0.9999], ["Ga", 0.1818, 0.3414, 0.9984], ["Ga", 0.3365, 0.6832, 0.0012], ["Ga", 0.3337, 0.1624, 0.9969], ["Ga", 0.5111, 0.5293, 0.0], ["Ga", 0.6534, 0.8089, 0.0], ["Ga", 0.479, 0.9796, 0.0001], ["Ga", 0.6623, 0.3347, 0.9971], ["Ga", 0.8487, 0.6714, 0.9979], ["Ga", 0.8269, 0.1558, 0.998], ["N", 0.1603, 0.6583, 0.0145], ["N", 0.3363, 0.0084, 0.0144], ["N", 0.1708, 0.1706, 0.011], ["N", 0.3342, 0.5106, 0.0122], ["N", 0.5076, 0.8349, 0.0143], ["N", 0.4986, 0.3438, 0.009], ["N", 0.6872, 0.6688, 0.0143], ["N", 0.8274, 0.9899, 0.0102], ["N", 0.6587, 0.1613, 0.0085], ["N", 0.831, 0.4955, 0.0112], ["N", 0.0148, 0.8374, 0.0108], ["N", 0.0004, 0.3247, 0.01], ["Ga", 0.1674, 0.6672, 0.0507], ["Ga", 0.3339, 0.0021, 0.0499], ["Ga", 0.1682, 0.167, 0.0481], ["Ga", 0.3334, 0.501, 0.0488], ["Ga", 0.5018, 0.834, 0.05], ["Ga", 0.4989, 0.3345, 0.0473], ["Ga", 0.6692, 0.6671, 0.0497], ["Ga", 0.8319, 0.9975, 0.0479], ["Ga", 0.6648, 0.1657, 0.0475], ["Ga", 0.8303, 0.5001, 0.049], ["Ga", 0.0016, 0.8337, 0.0482], ["Ga", 0.0006, 0.3297, 0.049], ["N", 0.0, 0.5, 0.0609], ["N", 0.1667, 0.8333, 0.0609], ["N", 0.0, 0.0, 0.0609], ["N", 0.1667, 0.3333, 0.0609], ["N", 0.3333, 0.6667, 0.0609], ["N", 0.3333, 0.1667, 0.0609], ["N", 0.5, 0.5, 0.0609], ["N", 0.6667, 0.8333, 0.0609], ["N", 0.5, 0.0, 0.0609], ["N", 0.6667, 0.3333, 0.0609], ["N", 0.8333, 0.6667, 0.0609], ["N", 0.8333, 0.1667, 0.0609], ["Ga", 0.0, 0.5, 0.0977], ["Ga", 0.1667, 0.8333, 0.0977], ["Ga", 0.0, 0.0, 0.0977], ["Ga", 0.1667, 0.3333, 0.0977], ["Ga", 0.3333, 0.6667, 0.0977], ["Ga", 0.3333, 0.1667, 0.0977], ["Ga", 0.5, 0.5, 0.0977], ["Ga", 0.6667, 0.8333, 0.0977], ["Ga", 0.5, 0.0, 0.0977], ["Ga", 0.6667, 0.3333, 0.0977], ["Ga", 0.8333, 0.6667, 0.0977], ["Ga", 0.8333, 0.1667, 0.0977], ["N", 0.1667, 0.6667, 0.1097], ["N", 0.3333, 1.0, 0.1097], ["N", 0.1667, 0.1667, 0.1097], ["N", 0.3333, 0.5, 0.1097], ["N", 0.5, 0.8333, 0.1097], ["N", 0.5, 0.3333, 0.1097], ["N", 0.6667, 0.6667, 0.1097], ["N", 0.8333, 1.0, 0.1097], ["N", 0.6667, 0.1667, 0.1097], ["N", 0.8333, 0.5, 0.1097], ["N", 0.0, 0.8333, 0.1097], ["N", 1.0, 0.3333, 0.1097], ["Ga", 0.1667, 0.6667, 0.1465], ["Ga", 0.3333, 1.0, 0.1465], ["Ga", 0.1667, 0.1667, 0.1465], ["Ga", 0.3333, 0.5, 0.1465], ["Ga", 0.5, 0.8333, 0.1465], ["Ga", 0.5, 0.3333, 0.1465], ["Ga", 0.6667, 0.6667, 0.1465], ["Ga", 0.8333, 1.0, 0.1465], ["Ga", 0.6667, 0.1667, 0.1465], ["Ga", 0.8333, 0.5, 0.1465], ["Ga", 0.0, 0.8333, 0.1465], ["Ga", 1.0, 0.3333, 0.1465], ["N", 0.0, 0.5, 0.1585], ["N", 0.1667, 0.8333, 0.1585], ["N", 0.0, 0.0, 0.1585], ["N", 0.1667, 0.3333, 0.1585], ["N", 0.3333, 0.6667, 0.1585], ["N", 0.3333, 0.1667, 0.1585], ["N", 0.5, 0.5, 0.1585], ["N", 0.6667, 0.8333, 0.1585], ["N", 0.5, 0.0, 0.1585], ["N", 0.6667, 0.3333, 0.1585], ["N", 0.8333, 0.6667, 0.1585], ["N", 0.8333, 0.1667, 0.1585], ["Ga", 0.0, 0.5, 0.1953], ["Ga", 0.1667, 0.8333, 0.1953], ["Ga", 0.0, 0.0, 0.1953], ["Ga", 0.1667, 0.3333, 0.1953], ["Ga", 0.3333, 0.6667, 0.1953], ["Ga", 0.3333, 0.1667, 0.1953], ["Ga", 0.5, 0.5, 0.1953], ["Ga", 0.6667, 0.8333, 0.1953], ["Ga", 0.5, 0.0, 0.1953], ["Ga", 0.6667, 0.3333, 0.1953], ["Ga", 0.8333, 0.6667, 0.1953], ["Ga", 0.8333, 0.1667, 0.1953], ["N", 0.1667, 0.6667, 0.2073], ["N", 0.3333, 1.0, 0.2073], ["N", 0.1667, 0.1667, 0.2073], ["N", 0.3333, 0.5, 0.2073], ["N", 0.5, 0.8333, 0.2073], ["N", 0.5, 0.3333, 0.2073], ["N", 0.6667, 0.6667, 0.2073], ["N", 0.8333, 1.0, 0.2073], ["N", 0.6667, 0.1667, 0.2073], ["N", 0.8333, 0.5, 0.2073], ["N", 0.0, 0.8333, 0.2073], ["N", 1.0, 0.3333, 0.2073], ["H", 0.3333, 1.0, 0.2265], ["H", 0.1667, 0.1667, 0.2265], ["H", 0.3333, 0.5, 0.2265], ["H", 0.5, 0.8333, 0.2265], ["H", 0.6667, 0.6667, 0.2265], ["H", 0.6667, 0.1667, 0.2265], ["H", 0.8333, 0.5, 0.2265], ["H", 0.0, 0.8333, 0.2265], ["H", 1.0, 0.3333, 0.2265], ["Pr", 0.0093, 0.9306, 0.8749], ["Pr", 0.4203, 0.1911, 0.7656], ["O", 0.468, 0.2397, 0.8106], ["O", 0.0963, 0.061, 0.6914], ["Pr", 0.0324, 0.1926, 0.9412], ["Pr", 0.7178, 0.006, 0.7708], ["O", 0.813, 0.1524, 0.5639], ["O", 0.8455, 0.0421, 0.7345], ["Pr", 0.2429, 0.6497, 0.8511], ["Pr", 0.6951, 0.0083, 0.5991], ["Pr", 0.6798, 0.2416, 0.8132], ["O", 0.5439, 0.0961, 0.8533], ["Pr", 0.9682, 0.6807, 0.6532], ["Ba", 0.1955, 0.6066, 0.7029], ["Ba", 0.7292, 0.441, 0.5842], ["O", 0.8721, 0.2933, 0.6987], ["N", 0.5312, 0.4393, 0.7559], ["O", 0.9662, 0.4582, 0.5639], ["Pr", 0.1332, 0.6464, 0.5864], ["O", 0.2187, 0.3619, 0.9629], ["O", 0.441, 0.4042, 0.6243], ["O", 0.0047, 0.0133, 0.965], ["O", 0.8215, 0.3794, 0.8495], ["O", 0.209, 0.3081, 0.7918], ["Ba", 0.6625, 0.047, 0.7004], ["O", 0.0671, 0.0644, 0.9115], ["O", 0.8331, 0.7253, 0.9027], ["N", 0.1477, 0.8048, 0.6192], ["Pr", 0.6165, 0.9693, 0.8819], ["N", 0.6556, 0.5793, 0.8459], ["N", 0.7159, 0.2092, 0.9047], ["Pr", 0.7053, 0.5933, 0.7812], ["Pr", 0.6821, 0.796, 0.8282], ["O", 0.8063, 0.4493, 0.6339], ["N", 0.3492, 0.1448, 0.9614], ["N", 0.176, 0.4294, 0.8412], ["O", 0.6638, 0.3503, 0.9619], ["N", 0.8521, 0.1366, 0.8048], ["Pr", 0.4646, 0.6448, 0.5843], ["Pr", 0.6587, 0.7454, 0.6553], ["Pr", 0.461, 0.3669, 0.9495], ["Ba", 0.7717, 0.8289, 0.9425], ["Ba", 0.838, 0.5212, 0.9291], ["N", 0.3263, 0.8266, 0.9762], ["N", 0.2186, 0.5064, 0.6055], ["O", 0.0963, 0.7789, 0.8636], ["Pr", 0.0023, 0.8771, 0.5929], ["N", 0.0884, 0.5227, 0.7581], ["O", 0.6642, 0.8407, 0.5652], ["Pr", 0.9095, 0.6178, 0.8358], ["Pr", 0.0505, 0.2264, 0.7102], ["O", 0.8763, 0.6651, 0.7515], ["O", 0.0911, 0.7749, 0.693], ["Ba", 0.3486, 0.5258, 0.7618], ["N", 0.1992, 0.9826, 0.7768], ["O", 0.6238, 0.1547, 0.7695], ["O", 0.8943, 0.8011, 0.8121], ["Pr", 0.2854, 0.4768, 0.6446], ["Pr", 0.3241, 0.3363, 0.8294], ["Ba", 0.5444, 0.2547, 0.6436], ["Pr", 0.6186, 0.6329, 0.8845], ["N", 0.5715, 0.8958, 0.9226], ["N", 0.1321, 0.6566, 0.8144], ["O", 0.6151, 0.7619, 0.7848], ["O", 0.512, 0.4862, 0.5631], ["N", 0.3484, 0.7492, 0.5633], ["Pr", 0.0284, 0.2868, 0.5874], ["Pr", 0.9133, 0.3388, 0.6547], ["O", 0.4331, 0.016, 0.6715], ["N", 0.5149, 0.0519, 0.6134], ["N", 0.5476, 0.6564, 0.9708], ["O", 0.8821, 0.1685, 0.6243], ["Pr", 0.3717, 0.8482, 0.6405], ["Pr", 0.0485, 0.0468, 0.799], ["O", 0.7844, 0.9638, 0.6723], ["O", 0.0966, 0.2917, 0.6657], ["O", 0.4912, 0.7511, 0.8574], ["Ba", 0.8244, 0.4033, 0.7419], ["N", 0.4894, 0.2048, 0.5557], ["Pr", 0.6195, 0.108, 0.9431], ["O", 0.8256, 0.4674, 0.7965], ["Ba", 0.9484, 0.2268, 0.8575], ["O", 0.2627, 0.4134, 0.7176], ["O", 0.7985, 0.9293, 0.8654], ["O", 0.7388, 0.6367, 0.6818], ["Ba", 0.5028, 0.431, 0.7088], ["O", 0.0978, 0.5562, 0.6591], ["Ba", 0.3662, 0.6806, 0.9416], ["Pr", 0.3872, 0.9809, 0.5763], ["Pr", 0.2651, 0.0039, 0.6992], ["O", 0.549, 0.7931, 0.6197], ["Ba", 0.1529, 0.9266, 0.9427], ["O", 0.1598, 0.8799, 0.5614], ["N", 0.111, 0.1195, 0.6043], ["O", 0.8875, 0.6875, 0.9638], ["O", 0.4397, 0.1811, 0.7203], ["Ba", 0.886, 0.8217, 0.7146], ["Pr", 0.0864, 0.7278, 0.7744], ["Pr", 0.6287, 0.3, 0.8763], ["O", 0.8287, 0.1513, 0.9627], ["Ba", 0.299, 0.9757, 0.8293], ["O", 0.8791, 0.8244, 0.6327], ["Pr", 0.336, 0.2786, 0.5875], ["Pr", 0.0505, 0.4106, 0.7987], ["N", 0.1521, 0.1064, 0.8397], ["Pr", 0.0054, 0.067, 0.6471], ["O", 0.4182, 0.6844, 0.6689], ["O", 0.8597, 0.6765, 0.5651], ["O", 0.2019, 0.321, 0.56], ["O", 0.5658, 0.4264, 0.909]]}, "structure_after_r2scan": {"lattice_angstrom": [[9.567, 5.524, 0.0], [-9.567, 5.524, 0.0], [0.0, 0.0, 53.191]], "sites_fractional": [["Ga", 0.9878, 0.4887, 0.5296], ["Ga", 0.1586, 0.835, 0.5275], ["Ga", 0.002, 0.0003, 0.5211], ["Ga", 0.1752, 0.3366, 0.5267], ["Ga", 0.3315, 0.6834, 0.5304], ["Ga", 0.3489, 0.1658, 0.5268], ["Ga", 0.5005, 0.5007, 0.5287], ["Ga", 0.6655, 0.8351, 0.5307], ["Ga", 0.5004, 0.0099, 0.5246], ["Ga", 0.6403, 0.3132, 0.5272], ["Ga", 0.8295, 0.6653, 0.5309], ["Ga", 0.8319, 0.1653, 0.5296], ["N", 0.1546, 0.6631, 0.5171], ["N", 0.3273, 0.9927, 0.5135], ["N", 0.1745, 0.165, 0.5155], ["N", 0.337, 0.5128, 0.5169], ["N", 0.503, 0.8407, 0.5159], ["N", 0.495, 0.3394, 0.5129], ["N", 0.667, 0.6699, 0.5171], ["N", 0.8329, 0.9999, 0.5163], ["N", 0.6718, 0.1679, 0.5143], ["N", 0.8193, 0.4901, 0.518], ["N", 0.9915, 0.8281, 0.5147], ["N", 0.0011, 0.3294, 0.5164], ["Ga", 0.1653, 0.6655, 0.4798], ["Ga", 0.3321, 0.9987, 0.4776], ["Ga", 0.1697, 0.1682, 0.4782], ["Ga", 0.3355, 0.5034, 0.4797], ["Ga", 0.5005, 0.8334, 0.4793], ["Ga", 0.5, 0.3353, 0.4776], ["Ga", 0.6671, 0.6671, 0.4801], ["Ga", 0.8305, 0.9996, 0.4788], ["Ga", 0.6682, 0.1676, 0.4781], ["Ga", 0.8311, 0.4989, 0.4802], ["Ga", 0.9985, 0.8303, 0.4781], ["Ga", 0.9998, 0.333, 0.4795], ["N", 0.0, 0.5, 0.4666], ["N", 0.1667, 0.8333, 0.4666], ["N", 0.0, 0.0, 0.4666], ["N", 0.1667, 0.3333, 0.4666], ["N", 0.3333, 0.6667, 0.4666], ["N", 0.3333, 0.1667, 0.4666], ["N", 0.5, 0.5, 0.4666], ["N", 0.6667, 0.8333, 0.4666], ["N", 0.5, 0.0, 0.4666], ["N", 0.6667, 0.3333, 0.4666], ["N", 0.8333, 0.6667, 0.4666], ["N", 0.8333, 0.1667, 0.4666], ["Ga", 0.0, 0.5, 0.4298], ["Ga", 0.1667, 0.8333, 0.4298], ["Ga", 0.0, 0.0, 0.4298], ["Ga", 0.1667, 0.3333, 0.4298], ["Ga", 0.3333, 0.6667, 0.4298], ["Ga", 0.3333, 0.1667, 0.4298], ["Ga", 0.5, 0.5, 0.4298], ["Ga", 0.6667, 0.8333, 0.4298], ["Ga", 0.5, 0.0, 0.4298], ["Ga", 0.6667, 0.3333, 0.4298], ["Ga", 0.8333, 0.6667, 0.4298], ["Ga", 0.8333, 0.1667, 0.4298], ["N", 0.1667, 0.6667, 0.4178], ["N", 0.3333, 1.0, 0.4178], ["N", 0.1667, 0.1667, 0.4178], ["N", 0.3333, 0.5, 0.4178], ["N", 0.5, 0.8333, 0.4178], ["N", 0.5, 0.3333, 0.4178], ["N", 0.6667, 0.6667, 0.4178], ["N", 0.8333, 1.0, 0.4178], ["N", 0.6667, 0.1667, 0.4178], ["N", 0.8333, 0.5, 0.4178], ["N", 0.0, 0.8333, 0.4178], ["N", 1.0, 0.3333, 0.4178], ["Ga", 0.1667, 0.6667, 0.381], ["Ga", 0.3333, 1.0, 0.381], ["Ga", 0.1667, 0.1667, 0.381], ["Ga", 0.3333, 0.5, 0.381], ["Ga", 0.5, 0.8333, 0.381], ["Ga", 0.5, 0.3333, 0.381], ["Ga", 0.6667, 0.6667, 0.381], ["Ga", 0.8333, 1.0, 0.381], ["Ga", 0.6667, 0.1667, 0.381], ["Ga", 0.8333, 0.5, 0.381], ["Ga", 0.0, 0.8333, 0.381], ["Ga", 1.0, 0.3333, 0.381], ["N", 0.0, 0.5, 0.369], ["N", 0.1667, 0.8333, 0.369], ["N", 0.0, 0.0, 0.369], ["N", 0.1667, 0.3333, 0.369], ["N", 0.3333, 0.6667, 0.369], ["N", 0.3333, 0.1667, 0.369], ["N", 0.5, 0.5, 0.369], ["N", 0.6667, 0.8333, 0.369], ["N", 0.5, 0.0, 0.369], ["N", 0.6667, 0.3333, 0.369], ["N", 0.8333, 0.6667, 0.369], ["N", 0.8333, 0.1667, 0.369], ["Ga", 0.0, 0.5, 0.3322], ["Ga", 0.1667, 0.8333, 0.3322], ["Ga", 0.0, 0.0, 0.3322], ["Ga", 0.1667, 0.3333, 0.3322], ["Ga", 0.3333, 0.6667, 0.3322], ["Ga", 0.3333, 0.1667, 0.3322], ["Ga", 0.5, 0.5, 0.3322], ["Ga", 0.6667, 0.8333, 0.3322], ["Ga", 0.5, 0.0, 0.3322], ["Ga", 0.6667, 0.3333, 0.3322], ["Ga", 0.8333, 0.6667, 0.3322], ["Ga", 0.8333, 0.1667, 0.3322], ["N", 0.1667, 0.6667, 0.3201], ["N", 0.3333, 1.0, 0.3201], ["N", 0.1667, 0.1667, 0.3201], ["N", 0.3333, 0.5, 0.3201], ["N", 0.5, 0.8333, 0.3201], ["N", 0.5, 0.3333, 0.3201], ["N", 0.6667, 0.6667, 0.3201], ["N", 0.8333, 1.0, 0.3201], ["N", 0.6667, 0.1667, 0.3201], ["N", 0.8333, 0.5, 0.3201], ["N", 0.0, 0.8333, 0.3201], ["N", 1.0, 0.3333, 0.3201], ["H", 0.3333, 1.0, 0.301], ["H", 0.1667, 0.1667, 0.301], ["H", 0.3333, 0.5, 0.301], ["H", 0.5, 0.8333, 0.301], ["H", 0.6667, 0.6667, 0.301], ["H", 0.6667, 0.1667, 0.301], ["H", 0.8333, 0.5, 0.301], ["H", 0.0, 0.8333, 0.301], ["H", 1.0, 0.3333, 0.301], ["Ga", 0.9979, 0.4937, 0.0071], ["Ga", 0.1874, 0.8328, 0.0008], ["Ga", 0.0044, 0.0018, 0.9998], ["Ga", 0.1821, 0.3418, 0.9984], ["Ga", 0.3409, 0.6833, 0.9997], ["Ga", 0.3339, 0.1636, 0.9965], ["Ga", 0.5096, 0.5303, 0.0], ["Ga", 0.6532, 0.8112, 1.0], ["Ga", 0.4783, 0.9801, 0.9994], ["Ga", 0.6624, 0.3371, 0.9968], ["Ga", 0.8478, 0.6724, 0.9975], ["Ga", 0.8271, 0.157, 0.9977], ["N", 0.1628, 0.6583, 0.0141], ["N", 0.3356, 0.0083, 0.014], ["N", 0.1709, 0.1711, 0.0111], ["N", 0.3338, 0.5099, 0.0125], ["N", 0.5073, 0.8366, 0.0142], ["N", 0.4987, 0.3447, 0.0092], ["N", 0.6866, 0.6697, 0.0141], ["N", 0.828, 0.9911, 0.0102], ["N", 0.6588, 0.1627, 0.0083], ["N", 0.8318, 0.4971, 0.0112], ["N", 0.015, 0.8373, 0.0107], ["N", 0.0005, 0.3254, 0.0101], ["Ga", 0.168, 0.6674, 0.0502], ["Ga", 0.3339, 0.0022, 0.0495], ["Ga", 0.1683, 0.1672, 0.0479], ["Ga", 0.3332, 0.5012, 0.0487], ["Ga", 0.5013, 0.8342, 0.0498], ["Ga", 0.4987, 0.3348, 0.047], ["Ga", 0.6692, 0.6672, 0.0495], ["Ga", 0.8317, 0.9975, 0.0477], ["Ga", 0.6643, 0.1655, 0.0471], ["Ga", 0.8302, 0.5002, 0.0487], ["Ga", 0.0019, 0.8337, 0.0478], ["Ga", 0.0006, 0.3297, 0.0487], ["N", 0.0, 0.5, 0.0609], ["N", 0.1667, 0.8333, 0.0609], ["N", 0.0, 0.0, 0.0609], ["N", 0.1667, 0.3333, 0.0609], ["N", 0.3333, 0.6667, 0.0609], ["N", 0.3333, 0.1667, 0.0609], ["N", 0.5, 0.5, 0.0609], ["N", 0.6667, 0.8333, 0.0609], ["N", 0.5, 0.0, 0.0609], ["N", 0.6667, 0.3333, 0.0609], ["N", 0.8333, 0.6667, 0.0609], ["N", 0.8333, 0.1667, 0.0609], ["Ga", 0.0, 0.5, 0.0977], ["Ga", 0.1667, 0.8333, 0.0977], ["Ga", 0.0, 0.0, 0.0977], ["Ga", 0.1667, 0.3333, 0.0977], ["Ga", 0.3333, 0.6667, 0.0977], ["Ga", 0.3333, 0.1667, 0.0977], ["Ga", 0.5, 0.5, 0.0977], ["Ga", 0.6667, 0.8333, 0.0977], ["Ga", 0.5, 0.0, 0.0977], ["Ga", 0.6667, 0.3333, 0.0977], ["Ga", 0.8333, 0.6667, 0.0977], ["Ga", 0.8333, 0.1667, 0.0977], ["N", 0.1667, 0.6667, 0.1097], ["N", 0.3333, 1.0, 0.1097], ["N", 0.1667, 0.1667, 0.1097], ["N", 0.3333, 0.5, 0.1097], ["N", 0.5, 0.8333, 0.1097], ["N", 0.5, 0.3333, 0.1097], ["N", 0.6667, 0.6667, 0.1097], ["N", 0.8333, 1.0, 0.1097], ["N", 0.6667, 0.1667, 0.1097], ["N", 0.8333, 0.5, 0.1097], ["N", 0.0, 0.8333, 0.1097], ["N", 1.0, 0.3333, 0.1097], ["Ga", 0.1667, 0.6667, 0.1465], ["Ga", 0.3333, 1.0, 0.1465], ["Ga", 0.1667, 0.1667, 0.1465], ["Ga", 0.3333, 0.5, 0.1465], ["Ga", 0.5, 0.8333, 0.1465], ["Ga", 0.5, 0.3333, 0.1465], ["Ga", 0.6667, 0.6667, 0.1465], ["Ga", 0.8333, 1.0, 0.1465], ["Ga", 0.6667, 0.1667, 0.1465], ["Ga", 0.8333, 0.5, 0.1465], ["Ga", 0.0, 0.8333, 0.1465], ["Ga", 1.0, 0.3333, 0.1465], ["N", 0.0, 0.5, 0.1585], ["N", 0.1667, 0.8333, 0.1585], ["N", 0.0, 0.0, 0.1585], ["N", 0.1667, 0.3333, 0.1585], ["N", 0.3333, 0.6667, 0.1585], ["N", 0.3333, 0.1667, 0.1585], ["N", 0.5, 0.5, 0.1585], ["N", 0.6667, 0.8333, 0.1585], ["N", 0.5, 0.0, 0.1585], ["N", 0.6667, 0.3333, 0.1585], ["N", 0.8333, 0.6667, 0.1585], ["N", 0.8333, 0.1667, 0.1585], ["Ga", 0.0, 0.5, 0.1953], ["Ga", 0.1667, 0.8333, 0.1953], ["Ga", 0.0, 0.0, 0.1953], ["Ga", 0.1667, 0.3333, 0.1953], ["Ga", 0.3333, 0.6667, 0.1953], ["Ga", 0.3333, 0.1667, 0.1953], ["Ga", 0.5, 0.5, 0.1953], ["Ga", 0.6667, 0.8333, 0.1953], ["Ga", 0.5, 0.0, 0.1953], ["Ga", 0.6667, 0.3333, 0.1953], ["Ga", 0.8333, 0.6667, 0.1953], ["Ga", 0.8333, 0.1667, 0.1953], ["N", 0.1667, 0.6667, 0.2073], ["N", 0.3333, 1.0, 0.2073], ["N", 0.1667, 0.1667, 0.2073], ["N", 0.3333, 0.5, 0.2073], ["N", 0.5, 0.8333, 0.2073], ["N", 0.5, 0.3333, 0.2073], ["N", 0.6667, 0.6667, 0.2073], ["N", 0.8333, 1.0, 0.2073], ["N", 0.6667, 0.1667, 0.2073], ["N", 0.8333, 0.5, 0.2073], ["N", 0.0, 0.8333, 0.2073], ["N", 1.0, 0.3333, 0.2073], ["H", 0.3333, 1.0, 0.2265], ["H", 0.1667, 0.1667, 0.2265], ["H", 0.3333, 0.5, 0.2265], ["H", 0.5, 0.8333, 0.2265], ["H", 0.6667, 0.6667, 0.2265], ["H", 0.6667, 0.1667, 0.2265], ["H", 0.8333, 0.5, 0.2265], ["H", 0.0, 0.8333, 0.2265], ["H", 1.0, 0.3333, 0.2265], ["Pr", 0.003, 0.9354, 0.8746], ["Pr", 0.4239, 0.191, 0.7658], ["O", 0.4695, 0.2454, 0.8105], ["O", 0.1017, 0.0652, 0.6888], ["Pr", 0.036, 0.1958, 0.9417], ["Pr", 0.7241, 0.0166, 0.7717], ["O", 0.8145, 0.1473, 0.5639], ["O", 0.8492, 0.0592, 0.7342], ["Pr", 0.2416, 0.6642, 0.8528], ["Pr", 0.6908, 0.0021, 0.5993], ["Pr", 0.6844, 0.2529, 0.8129], ["O", 0.5462, 0.1038, 0.8533], ["Pr", 0.9652, 0.6823, 0.6541], ["Ba", 0.2004, 0.6114, 0.7024], ["Ba", 0.729, 0.4434, 0.5854], ["O", 0.8782, 0.3005, 0.6965], ["N", 0.5293, 0.4414, 0.7553], ["O", 0.9636, 0.4538, 0.564], ["Pr", 0.1315, 0.6285, 0.5886], ["O", 0.222, 0.3666, 0.9633], ["O", 0.4404, 0.3916, 0.6245], ["O", 0.007, 0.0156, 0.9653], ["O", 0.8215, 0.3892, 0.8495], ["O", 0.2054, 0.322, 0.7938], ["Ba", 0.6621, 0.0593, 0.7017], ["O", 0.0622, 0.0648, 0.9115], ["O", 0.8157, 0.7307, 0.9028], ["N", 0.1595, 0.8109, 0.617], ["Pr", 0.6191, 0.9791, 0.8809], ["N", 0.652, 0.5802, 0.8463], ["N", 0.7214, 0.226, 0.9045], ["Pr", 0.7023, 0.5966, 0.7808], ["Pr", 0.6825, 0.7973, 0.8289], ["O", 0.8149, 0.4579, 0.6334], ["N", 0.3474, 0.1468, 0.9611], ["N", 0.1805, 0.4423, 0.8448], ["O", 0.6634, 0.359, 0.962], ["N", 0.8545, 0.1532, 0.8052], ["Pr", 0.4634, 0.6398, 0.5846], ["Pr", 0.6648, 0.7545, 0.6564], ["Pr", 0.461, 0.371, 0.949], ["Ba", 0.7701, 0.8407, 0.9415], ["Ba", 0.8293, 0.5324, 0.9268], ["N", 0.3254, 0.8273, 0.9757], ["N", 0.22, 0.4944, 0.6055], ["O", 0.0841, 0.7733, 0.8669], ["Pr", 0.0043, 0.8702, 0.594], ["N", 0.0949, 0.5368, 0.7593], ["O", 0.6569, 0.8346, 0.5651], ["Pr", 0.9083, 0.6257, 0.8364], ["Pr", 0.0483, 0.2256, 0.7082], ["O", 0.8748, 0.6699, 0.7517], ["O", 0.0891, 0.773, 0.6937], ["Ba", 0.3415, 0.5238, 0.7616], ["N", 0.197, 0.9935, 0.7775], ["O", 0.6183, 0.1513, 0.7707], ["O", 0.8946, 0.8104, 0.8141], ["Pr", 0.2957, 0.475, 0.6449], ["Pr", 0.3211, 0.3428, 0.8303], ["Ba", 0.5478, 0.2473, 0.6445], ["Pr", 0.6001, 0.6308, 0.8839], ["N", 0.5706, 0.9047, 0.9225], ["N", 0.1352, 0.6711, 0.8158], ["O", 0.6255, 0.7747, 0.7857], ["O", 0.5101, 0.4779, 0.5632], ["N", 0.3432, 0.7465, 0.5646], ["Pr", 0.0255, 0.2746, 0.5873], ["Pr", 0.9265, 0.349, 0.6537], ["O", 0.4256, 0.0086, 0.6713], ["N", 0.5167, 0.0474, 0.6145], ["N", 0.539, 0.6645, 0.9721], ["O", 0.8793, 0.1678, 0.6237], ["Pr", 0.3706, 0.8408, 0.6411], ["Pr", 0.048, 0.0577, 0.8003], ["O", 0.7871, 0.9706, 0.6728], ["O", 0.1031, 0.2964, 0.6642], ["O", 0.4922, 0.7575, 0.8597], ["Ba", 0.8361, 0.4135, 0.7432], ["N", 0.4902, 0.1778, 0.5532], ["Pr", 0.6279, 0.1235, 0.9419], ["O", 0.8295, 0.4802, 0.7965], ["Ba", 0.9482, 0.237, 0.858], ["O", 0.2605, 0.4128, 0.7173], ["O", 0.7991, 0.9439, 0.8647], ["O", 0.7521, 0.642, 0.6807], ["Ba", 0.5013, 0.4246, 0.7095], ["O", 0.1102, 0.5703, 0.6576], ["Ba", 0.3704, 0.6927, 0.9396], ["Pr", 0.3681, 0.9673, 0.5797], ["Pr", 0.2647, 0.0049, 0.6986], ["O", 0.5477, 0.7821, 0.6196], ["Ba", 0.1539, 0.9313, 0.9417], ["O", 0.1537, 0.8905, 0.56], ["N", 0.1072, 0.1134, 0.6036], ["O", 0.8808, 0.6908, 0.9635], ["O", 0.4478, 0.1757, 0.7204], ["Ba", 0.8912, 0.824, 0.7149], ["Pr", 0.0825, 0.7365, 0.7757], ["Pr", 0.6286, 0.3084, 0.8752], ["O", 0.8305, 0.1536, 0.9626], ["Ba", 0.3016, 0.9881, 0.8288], ["O", 0.8801, 0.8245, 0.633], ["Pr", 0.3319, 0.2714, 0.588], ["Pr", 0.0558, 0.4276, 0.8004], ["N", 0.1515, 0.1112, 0.8406], ["Pr", 0.0016, 0.0681, 0.6467], ["O", 0.4254, 0.6828, 0.6691], ["O", 0.8558, 0.6747, 0.5652], ["O", 0.2013, 0.3156, 0.5597], ["O", 0.5502, 0.4256, 0.9079]]}, "definitions": "The barrier for holes is the channel's valence edge less the insulator's, and that for electrons is the insulator's conduction edge less the channel's. By our own rule, the glass's valence edge passes over one filled level for every 20 anions, which in oxides usually puts it 0.2 to 0.7 eV under the highest, and with nitrogen can put it further. Its conduction edge passes over up to as many empty levels that are spread over fewer than ten atoms.", "run_times": ["r²SCAN and HSE06 on the channel's crystal in our DFT code (4 atoms): 11 s on 16 vCPUs (Intel Xeon).", "melt, quench and vibrations of the glass with PET-MAD, 6 runs (87 atoms): 2,075 to 2,627 s each on 4 vCPUs (AMD EPYC).", "r²SCAN relaxation of the glass in our DFT code, 6 runs (87 atoms): 172 to 889 s each on 16 vCPUs (AMD EPYC).", "levels of the glass in our DFT code, once with HSE06 and twice with dielectric-dependent PBE0, 6 runs (87 atoms): 322 to 869 s each on 16 vCPUs (AMD EPYC, Intel Xeon).", "melt and quench of the insulator on the channel with PET-MAD, 10 runs (278 atoms): 1,157 to 2,460 s each on 16 vCPUs (AMD EPYC).", "r²SCAN relaxation of the stack in our DFT code, 10 runs (368 atoms): 766 to 3,175 s each on 16 vCPUs (AMD EPYC, Intel Xeon)."]}